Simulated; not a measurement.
{"formula": "Tl3SbS4", "space_group": "P-1", "property": "Seebeck coefficient against doping and temperature", "of": {"carriers": "holes"}, "method": {"name": "Boltzmann equation at a constant relaxation time, on r²SCAN's bands with spin–orbit coupling and without rVV10", "program": "The DFT code and BoltzTraP2 26.3.1", "known_error": "In our only tests with gaps over 1 eV in r²SCAN, on three oxides and TiCoSb, whose gaps reach 2.2 eV, it fell short of all 14 measured coefficients, typically by a third. Our checks add no k-points between the lines that a note describes, so a value can occasionally be off by several times what they show, above all where many bands cross near an edge, as in a supercell."}, "notes": ["Each mass is that of one parabolic band with as many holes and the same conductivity or Seebeck coefficient.", "The values without an axis are for grains of all orientations side by side. In so low a symmetry the axes are the conductivity's principal ones, which are found anew at each doping and temperature.", "While one sign of carrier conducts, the coefficient depends on how the relaxation time changes with energy, and not on its length. The second set of values has scattering in proportion to the density of states, which in doped crystals missed measurements by more, nearly always falling short, and sometimes had the wrong sign.", "The highest power factor is sought among the dopings of 10¹⁷ to 10²¹ per cm³ that give the coefficient the carriers' own sign, and leave the Fermi level within 0.5 eV of the gap.", "Doping only moves the Fermi level in the static crystal's bands, which is crude at 10²¹ per cm³. Phonon drag and polarons are left out, and whether the crystal can be so doped or so heated isn't calculated.", "The remaining notes are on the crystal's structure and ground state.", "A measured crystal that otherwise matches it is reported with a distortion to a lower symmetry, which the calculated one lacks.", "The gap in r²SCAN+rVV10 is typically 20 to 30% too narrow, by our tests."], "values": {"net_doping_per_cm3": [1e+18, 1e+19, 1e+20, 1e+21], "seebeck_coefficient_microvolt_per_K": {"300 K": [592, 394, 201, 51], "600 K": [669, 471, 275, 95], "900 K": [712, 515, 318, 130]}, "seebeck_coefficient_with_scattering_by_density_of_states_microvolt_per_K": {"300 K": [556, 359, 166, 17], "600 K": [626, 428, 231, 48], "900 K": [664, 470, 272, 82]}, "seebeck_coefficient_by_axis_microvolt_per_K": {"best conducting": {"300 K": [591, 393, 201, 50], "600 K": [667, 469, 272, 89], "900 K": [707, 510, 312, 121]}, "second": {"300 K": [596, 398, 204, 49], "600 K": [670, 472, 274, 94], "900 K": [711, 514, 316, 127]}, "third": {"300 K": [578, 380, 191, 65], "600 K": [681, 483, 290, 138], "900 K": [747, 554, 358, 184]}}, "conductivity_over_relaxation_time_1e18_per_ohm_m_s": {"300 K": [0.028, 0.28, 2.7, 20], "600 K": [0.023, 0.23, 2.2, 17], "900 K": [0.018, 0.18, 1.8, 14]}, "conductivity_over_relaxation_time_by_axis_1e18_per_ohm_m_s": {"best conducting": {"300 K": [0.048, 0.47, 4.6, 36], "600 K": [0.038, 0.38, 3.7, 29], "900 K": [0.03, 0.29, 2.9, 23]}, "second": {"300 K": [0.03, 0.3, 2.9, 21], "600 K": [0.025, 0.25, 2.4, 18], "900 K": [0.019, 0.19, 1.9, 15]}, "third": {"300 K": [0.0073, 0.073, 0.68, 4.6], "600 K": [0.0058, 0.057, 0.56, 4.7], "900 K": [0.0051, 0.051, 0.5, 4.6]}}, "undoped_seebeck_coefficient_microvolt_per_K": {"900 K": -347}, "undoped_seebeck_coefficient_with_scattering_by_density_of_states_microvolt_per_K": {"900 K": -738}, "undoped_seebeck_coefficient_by_axis_microvolt_per_K": {"best conducting": {"900 K": -330}, "second": {"900 K": -570}, "third": {"900 K": -126}}, "undoped_conductivity_over_relaxation_time_1e18_per_ohm_m_s": {"900 K": 0.00085}, "undoped_conductivity_over_relaxation_time_by_axis_1e18_per_ohm_m_s": {"best conducting": {"900 K": 0.0011}, "second": {"900 K": 0.00079}, "third": {"900 K": 0.00072}}, "undoped_carriers_of_each_sign_per_cm3": {"900 K": 1.5e+16}, "fermi_level_below_the_valence_band_top_eV": {"300 K": [-0.12, -0.06, 0.01, 0.14], "600 K": [-0.29, -0.17, -0.05, 0.12], "900 K": [-0.49, -0.31, -0.13, 0.09]}, "conductivity_mass_in_electron_masses": {"300 K": [1.0, 1.0, 1.0, 1.4], "600 K": [1.2, 1.2, 1.3, 1.6], "900 K": [1.6, 1.6, 1.6, 2.0]}, "seebeck_mass_in_electron_masses": {"300 K": [2.1, 2.1, 2.1, 1.7], "600 K": [1.9, 1.9, 1.9, 1.7], "900 K": [1.8, 1.8, 1.8, 1.7]}, "highest_power_factor_over_relaxation_time_1e10_W_per_m_K2_s": {"300 K": 12, "600 K": 22, "900 K": 27}, "doping_at_that_power_factor_per_cm3": {"300 K": 2e+20, "600 K": 3e+20, "900 K": 5e+20}, "seebeck_coefficient_at_that_power_factor_microvolt_per_K": {"300 K": 157, "600 K": 174, "900 K": 184}, "gap_of_these_bands_eV": 1.51}, "structure": {"cell": {"a": 6.261, "b": 6.353, "c": 11.623, "alpha": 94.55, "beta": 98.6, "gamma": 103.88}, "sites": [["Tl", "2i", 0.0409, 0.0566, 0.2875], ["Tl", "2i", 0.2281, 0.7766, 0.006], ["Tl", "2i", 0.291, 0.7611, 0.4867], ["Sb", "2i", 0.442, 0.4784, 0.7567], ["S", "2i", 0.1866, 0.5456, 0.2289], ["S", "2i", 0.2444, 0.3135, 0.5683], ["S", "2i", 0.2816, 0.2978, 0.9037], ["S", "2i", 0.4433, 0.8485, 0.7732]], "relaxed_in": "r²SCAN+rVV10", "starting_structure": "a measured one from the Crystallography Open Database"}, "ground_state": {"method": "r²SCAN+rVV10", "program": "dft", "energy_above_hull_meV_per_atom": 0, "magnetic_order": "none"}, "notes_on_the_results": {"notes": ["The bands have a gap of 1.51 eV, against a gap of 1.58 eV without spin–orbit coupling.", "Within 0.3 eV of their top, the valence bands have maxima at a point near k = (0.38, 0.37, 0.06) (2 valleys), at the zone-boundary point k = (0.5, 0, 0) (one valley) and at a point near k = (0.45, −0.25, 0.03) (2 valleys, 0.18 eV lower). Here k is in the reciprocal axes of the conventional cell. Valleys with a barrier of under 15 meV between them count as one. Where two bands cross, the interpolation can make the crossing look like a valley.", "The sums count the calculated bands' states within 1.2 eV of the band edges, with BoltzTraP2's limit on the Fermi function's argument (fd._FD_XMAX) set to 60. For the second set, our script finds the mean squared velocity at each energy in bins of 0.005 meV, on up to eight randomly shifted k-meshes.", "BoltzTraP2 interpolated the bands from 2,699 k-points that symmetry leaves distinct, and misses further points near the edges by about 1 meV. The crystal's lattice planes lie up to 11.4 Å apart, so each k-point near a band edge was put on a line of 16 across the zone, at right angles to those planes. As a check, the sums were repeated with lines of half as many, and with a Fourier series that is smoother from one line to the next, each time with other random shifts. That changes the given tables of Seebeck coefficients and conductivities by 3% or less, with a coefficient's size taken as at least 86 μV/K and at most 500.", "The undoped values hang on the gap, and the coefficient above all on the assumption that electrons and holes have the same relaxation time. At 900 K they hold only for a perfect crystal, since a real one's defects can outnumber so few carriers. At 300 and 600 K so few carriers cross the gap that they aren't given.", "The remaining notes are on the crystal's structure and ground state.", "The crystal's relaxation began in space group P1 with 16 atoms in the primitive cell, and ended within 0.03 Å of the higher symmetry of space group P-1."]}, "run_times": {"this_property": ["r²SCAN single point (16 atoms, 24 k-points): 23 s on 4 vCPUs (AMD EPYC).", "r²SCAN single point (16 atoms, 100 k-points): 18 s on 16 vCPUs (AMD EPYC).", "r²SCAN single point with band energies, 3 runs (16 atoms, 24 k-points): from 13 s (bands at 30 k-points) to 31 s (bands at 115 k-points) on 16 vCPUs (AMD EPYC), summing to 68 s.", "r²SCAN+SOC single point with band energies, 4 runs (16 atoms, 24 k-points): from 55 s (bands at 51 k-points) to 3.1 min (bands at 222 k-points) on 16 vCPUs, summing to 9.0 min.", "r²SCAN+SOC single point with band energies, 9 runs (16 atoms, 24 k-points): from 4.2 min to 39 min (both of those: bands at 244 k-points) on 16 vCPUs (Intel Xeon), summing to 1.7 h.", "BoltzTraP2, band interpolation and Boltzmann transport, 3 runs (16 atoms, 15 bands): from 22 s (1,351 irreducible k-points) to 71 s (2,699 irreducible k-points) on 4 vCPUs (Intel Xeon), summing to 2.7 min.", "BoltzTraP2, band interpolation and search for valleys (16 atoms, 15 bands, 507 irreducible k-points): 4 s on 4 vCPUs (Intel Xeon).", "Together these used 30 vCPU-hours."]}}